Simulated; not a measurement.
{"formula": "Cs2KTbF6", "space_group": "I4/m", "property": "effective masses", "method": {"name": "r²SCAN without spin–orbit coupling or phonons, as the bare bands' conductivity masses, averaged over each edge's carriers at 300 K", "program": "Our DFT code and BoltzTraP2 26.3.1"}, "notes": ["A carrier's mass is the harmonic mean over directions.", "The distance to the next band is the least at one k-point, among the states within 0.1 eV of the edge.", "Real 4f levels, which are left out, can lie within the gap, and then take the place of a band edge.", "Coordinates of k are in the reciprocal axes of the conventional cell.", "The remaining notes are on the crystal's structure and ground state.", "Tb is calculated as trivalent, with its 4f electrons held in the core, so their moment and levels are left out. Its PAW file is pslibrary's, regenerated with an added f projector that was set by agreement with VASP.", "Tb's filled 4f level can really lie above the anions' bands, and narrow the gap greatly.", "The gap in r²SCAN is usually too narrow, unless a real 4f level lies inside it."], "caution": "Some of these results are doubtful; see the notes after them.", "structure": {"cell": {"a": 6.652, "c": 9.549}, "sites": [["Cs", "4d", 0, 0.5, 0.25], ["K", "2a", 0, 0, 0], ["Tb", "2b", 0, 0, 0.5], ["F", "4e", 0, 0, 0.2708], ["F", "8h", 0.2306, 0.3118, 0]], "relaxed_in": "r²SCAN", "starting_structure": "a calculated one from the Open Quantum Materials Database"}, "values": {"electron_mass_mₑ": 0.49, "electron_masses_by_direction_mₑ": null, "electron_density_of_states_mass_mₑ": 0.48, "effective_density_of_conduction_states_at_300_K_per_cm3": 8.4e+18, "conduction_bottom_at": "Γ", "distance_to_the_next_conduction_band_eV": 1.06, "hole_mass_mₑ": 20, "hole_masses_by_direction_mₑ": null, "hole_density_of_states_mass_mₑ": 23, "effective_density_of_valence_states_at_300_K_per_cm3": 2.8e+21, "valence_top_at": "near k = (0.01, 0.16, 0.96)", "distance_to_the_next_valence_band_eV": 0.0}, "ground_state": {"method": "r²SCAN", "program": "our DFT code", "energy_above_hull_meV_per_atom": 0, "magnetic_order_without_4f_moments": "none"}, "notes_on_the_results": {"notes": ["The remaining notes are on the crystal's structure and ground state.", "The crystal's relaxation began in space group P-1 with 10 atoms in the primitive cell, and ended within 0.03 Å of the higher symmetry of space group I4/m."], "on_the_method": {"known_error": "We have no test on bands as narrow as its holes', whose masses depend strongly on the functional, and whose real carriers often hop as small polarons."}}, "run_times": {"this_property": ["Our DFT code, r²SCAN single point with band energies, 5 runs (10 atoms, 48 k-points): from 9 s (bands at 128 k-points) to 21 s (bands at 320 k-points) on 16 vCPUs (Intel Xeon), summing to 65 s.", "Our DFT code, r²SCAN single point with band energies (10 atoms, 48 k-points, bands at 1 k-point): 10 s on 4 vCPUs (Intel Xeon).", "BoltzTraP2, band interpolation and Boltzmann transport (10 atoms, 13 bands, 663 irreducible k-points): 25 s on 4 vCPUs (AMD EPYC).", "Together these used 20 vCPU-minutes."]}}